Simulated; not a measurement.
{"formula": "MgCdS2", "space_group": "I4_1/amd", "property": "relaxed structure and formation energy", "method": {"name": "r²SCAN", "program": "dft", "known_error": "On compounds other than oxides and halides in our tests, it missed measured formation enthalpies by 0.06 eV per atom and volumes by 1.6% on average. Its competing phases and elements may have used any of our builds. Put on one zero, their energies agreed within 0.13 meV per atom in nine of ten, but about one magnetic run in fifty ended in another state."}, "notes": ["A learned potential took the relaxation's first steps, and DFT finished it. No distortion of lower symmetry was looked for, except any that an order of spins or orbitals brings, so the crystal may be unstable against one.", "The hull is built from a list of measured and predicted phases of these elements, in the same method. Most of those were relaxed by a learned potential and then loosely by DFT, which in a few left the potential's cell as it was.", "The formation energy is relative to hcp Mg, hcp Cd and orthorhombic S₈.", "The gap in r²SCAN is typically 20 to 30% too narrow, by our tests."], "values": {"formation_energy_eV_per_atom": -1.182, "energy_above_hull_meV_per_atom": 61, "cohesive_energy_eV_per_atom": 3.35, "band_gap_eV": 1.39, "gap_is_direct": false, "least_direct_gap_eV": 2.09, "density_g_per_cm3": 4.37, "volume_Å3_per_atom": 19.08, "magnetic_order": "none", "dimensions_of_bonding": 3, "is_polar": false, "nearest_neighbours_Å": {"Mg–S": 2.6, "Cd–S": 2.67}, "neighbours": {"Mg": "6 S (2 at 2.60 and 4 at 2.67 Å) [MgS₆ octahedron]", "Cd": "6 S (4 at 2.67 and 2 at 2.76 Å) [CdS₆ octahedron]", "S": "3 Mg (1 at 2.60 and 2 at 2.67 Å) and 3 Cd (2 at 2.67 and 1 at 2.76 Å)"}, "shortest_distances_of_other_pairs_Å": {"Mg–Cd": 3.77, "Mg–Mg": 3.78, "Cd–Cd": 3.78}, "lowest_mixture_of_other_formulas": [{"formula": "CdS", "space_group": "P6_3mc", "share_of_atoms": 0.5, "formation_energy_eV_per_atom": -0.81, "structure_is_from": "the Materials Project"}, {"formula": "MgS", "space_group": "Fm-3m", "share_of_atoms": 0.5, "formation_energy_eV_per_atom": -1.677, "structure_is_from": "the Materials Project"}], "energy_above_that_mixture_meV_per_atom": 61}, "structure": {"origin_choice": 2, "cell": {"a": 5.338, "c": 10.713}, "sites": [["Mg", "4a", 0, 0.75, 0.125], ["Cd", "4b", 0, 0.25, 0.375], ["S", "8e", 0, 0.25, 0.1173]], "relaxed_in": "r²SCAN", "before_relaxation": {"source": "a calculated one from the Alexandria database", "space_group": "I4_1/amd", "origin_choice": 2, "cell": {"a": 5.369, "c": 10.783}, "sites": [["Mg", "4a", 0, 0.75, 0.125], ["Cd", "4b", 0, 0.25, 0.375], ["S", "8e", 0, 0.25, 0.1165]]}}, "notes_on_the_results": {"notes": ["Through its 6 S, Mg shares edges with 4 Mg and 8 Cd, and corners with 4 Mg (Mg–S–Mg 176°) and 2 Cd. Through its 6 S, Cd shares edges with 8 Mg and 4 Cd, and corners with 2 Mg and 4 Cd (Cd–S–Cd 176°).", "Another structure of this formula, one built by analogy in space group P-4m2, lies 43 meV per atom below the crystal. That structure has a formation energy of −1.226 eV per atom and 23.9 Å³ per atom, and is listed with 4 atoms in its primitive cell. On its own mesh of k-points, that structure's gap is 2.6 eV in r²SCAN.", "No moments survive from a start with parallel spins.", "The band gap is indirect, from a point near k = (0.48, 0.48, 0.36) to Γ. The least direct gap lies at Γ. Here k is in the reciprocal axes of the conventional cell."]}, "run_times": {"relaxation_and_ground_state": ["The learned potential PET-MAD, first guess at the structure, which DFT may not use (8 atoms): 10 s on 4 vCPUs (AMD EPYC).", "r²SCAN single point, 2 runs (8 atoms): 4 s (245 k-points) and 8 s (75 k-points, spin-polarised) on 4 vCPUs (AMD EPYC).", "r²SCAN relaxation (8 atoms, 75 k-points, 5 steps): 8 s on 4 vCPUs (AMD EPYC).", "r²SCAN single point with band energies, 6 runs (8 atoms, 75 k-points): from 4 s (bands at 7 k-points) to 7 s (bands at 32 k-points) on 4 vCPUs, summing to 34 s.", "Together these used 4.3 vCPU-minutes."]}}